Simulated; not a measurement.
{"formula": "Ho5Ga3", "space_group": "P6_3/mcm", "property": "orbital make-up of the electronic states", "method": {"name": "r²SCAN, with Löwdin's projections of the states", "program": "our DFT code", "known_error": "In our tests on 61 crystals, our DFT code and VASP agreed within 0.05 eV on a centre and 1 point on a share nine times in ten, but another choice of orbitals often changes a share by 10 to 60% of itself, and typically moves a centre by 0.1 eV, or by 0.3 for an early metal's d and 0.7 for a metal's p."}, "notes": ["Our DFT code projects the states on free atoms' orbitals, made orthogonal by Löwdin's method, and our own script averages over energy, so counts and shares are approximate.", "A shell's centre is the mean energy of the middle 80% of its filled states, over all its element's atoms, and its marks are the means around their 10% and 90% points. Its count includes its share of the bonds, so a formally empty shell has one too.", "Energies are from the Fermi level, and states are counted down to −17 eV. A shell may have gaps between its marks, so its centre is a mean and needn't be a level. Weight in a distant band can pull a mark far out, and the centre too.", "Densities of states are of both spins, and are converged to about 5%, except beside narrow peaks and in dips. Those at the Fermi level are averaged over about 0.1 eV, so beside a steep edge they take in its tail.", "The rest of the states lies in shells that aren't named, such as most elements' outer s, or in no orbital, as between the atoms. Most metals' empty p shells aren't projected on, so their neighbours' counts and shares take in part of that weight.", "The d shell of Ho is wide enough to take in part of the neighbours' states, so its weight in the filled states and at the Fermi level can be too high.", "The remaining notes are on the crystal's structure and ground state.", "A real form can lie above another if it is made at high pressure or temperature. DFT can also misrank two forms, as r²SCAN puts rutile above anatase, and hcp Co above bcc.", "Ho is calculated as trivalent, with its 4f electrons held in the core, so their moment and levels are left out. Its PAW file is pslibrary's, regenerated with an added f projector that was set by agreement with VASP."], "caution": "The crystal's structure or ground state is in some doubt; see the notes after the results.", "values": {"filled_shells": {"Ho 5d": {"electrons_per_atom": 1.9, "centre_eV": -1.4, "lower_mark_eV": -5.1, "upper_mark_eV": -0.2}, "Ga 4s": {"electrons_per_atom": 1.2, "centre_eV": -5.93, "lower_mark_eV": -6.9, "upper_mark_eV": -3.7}, "Ga 4p": {"electrons_per_atom": 2.5, "centre_eV": -1.28, "lower_mark_eV": -3.2, "upper_mark_eV": -0.2}}, "states_at_the_fermi_level_per_eV_per_atom": 0.9, "mean_states_per_eV_per_atom_in_ranges_from_the_fermi_level": {"−1.5 to 0 eV": 0.97, "−0.3 to 0 eV": 1.42, "0 to 0.3 eV": 0.44, "0 to 1.5 eV": 0.65}, "shares_at_the_fermi_level_percent": {"Ho 5d": 57, "Ga 4p": 37, "Ga 4s": 1, "the rest": 5}, "states_at_the_fermi_level_per_eV_per_atom_of_its_element": {"Ho 5d": 0.83, "Ga 4s": 0.018, "Ga 4p": 0.9}}, "structure": {"cell": {"a": 8.529, "c": 6.503}, "sites": [["Ho", "4d", "1/3", "2/3", 0], ["Ho", "6g", 0.2539, 0, 0.25], ["Ga", "6g", 0.6064, 0, 0.25]], "relaxed_in": "r²SCAN", "starting_structure": "a calculated one from the Materials Project"}, "ground_state": {"method": "r²SCAN", "program": "our DFT code", "energy_above_hull_meV_per_atom": 35, "magnetic_order_without_4f_moments": "ferromagnetic", "kind_of_order_is_decided_in_this_method": false}, "notes_on_the_results": {"notes": ["Within 1.5 eV of the Fermi level the density of states, per eV and atom and averaged over about 0.1 eV, is highest (1.54) at −0.20 eV. It stays above half of that from −0.93 to +0.03 eV. Within 1.5 eV of the Fermi level it is lowest (0.29) at +0.20 eV.", "The remaining notes are on the crystal's structure and ground state.", "Another structure of this formula, one from the Materials Project in space group P4/ncc, lies 23 meV per atom below the crystal.", "The magnetic order is undecided, since a rougher run with opposed spins, which are slight within the atomic spheres, ended near or below parallel spins and wasn't followed up. DFT often gives a metal weak moments, outside its 4f shells, that the real one lacks, so this one's may not be real. In the real crystal, ordered 4f spins can induce such weak moments, and set their order.", "Its lanthanide's own metal may have a lower magnetic order or stacking than we have counted, which could raise the energy above the hull slightly."]}, "run_times": {"this_property": ["Our DFT code, r²SCAN single point with density of states, 2 runs (16 atoms, 150 k-points, 810-point k-mesh for the density of states, spin-polarised): 69 to 99 s each on 16 vCPUs (AMD EPYC)."]}}